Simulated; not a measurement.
{"formula": "CaTaO2N", "space_group": "Pmc2_1", "property": "the gap and the moments in a hybrid functional", "method": {"name": "a hybrid functional, starting from the crystal as relaxed in r²SCAN", "program": "dft", "settings": {"hybrid": "PBE0"}, "run_in": "PBE0", "as_run": ["The DFT code calculated the crystal as relaxed in r²SCAN, with no atom moved, in PBE0, which has 25% exact exchange at every range, with the rest of exchange and correlation from PBE."], "in_general": "Bands and any moments are made self-consistent in the hybrid from the ground state's magnetic order, with atoms held and without spin–orbit coupling. The less a crystal screens, the more exact exchange it needs. In our tests against 125 nonmagnetic solids' measured gaps, HSE06 was mostly nearer where PBE0 gave under 5 eV, which averaged 0.5 too wide. PBE0 was nearer above. Beyond 6.5 eV both fell short. The DFT code gives the levels and the moments, and our own scripts find the band edges among them.", "caveats": ["The real crystal has O and N mixed. This is an ordered model of it."]}, "notes": ["The DFT code calculated the crystal as relaxed in r²SCAN, with no atom moved, in PBE0, which has 25% exact exchange at every range, with the rest of exchange and correlation from PBE."], "structure": {"cell": {"a": 7.788, "b": 5.559, "c": 5.667}, "sites": [["Ca", "2a", 0, 0.2352, 0], ["Ca", "2b", 0.5, 0.2565, 0.0825], ["Ta", "4c", 0.2543, 0.2645, 0.5469], ["O", "2a", 0, 0.329, 0.5475], ["O", "2b", 0.5, 0.1531, 0.5026], ["O", "4c", 0.2034, 0.0378, 0.2348], ["N", "4c", 0.2953, 0.4643, 0.8154]], "relaxed_in": "r²SCAN", "starting_structure": "a calculated one from the Materials Project"}, "values": {"band_gap_by_PBE0_in_eV": 3.39}, "notes_on_the_results": {"notes": ["Band gap (PBE0): 3.39 eV, indirect, from the zone-boundary point k = (0.5, 0, 0) to Γ. The least direct gap is 3.45 eV, at Γ. r²SCAN's own gap is 2.01 eV, and its least direct gap is 2.06 eV. Here k is in the reciprocal axes of the conventional cell."]}, "run_times": {"this_calculation": ["PBE0 single point with band energies (20 atoms, 32 k-points, bands at 1 k-point): 27 s on 16 vCPUs (AMD EPYC)."]}}